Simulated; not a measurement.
{"formula": "Sb2Te3", "space_group": "C2/m", "property": "point defect", "of": {"defect": "O on Te's site", "site": ["Te", "4i", 0.3638, 0, 0.5035]}, "method": {"name": "HSE06 supercell at one k-point, with the atoms held where r²SCAN+rVV10 left them after a search in PBEsol, and corrected for its size", "program": "VASP 6.6.1, with our DFT code for the band gap and the permittivities, and pydefect 0.10.1 for the correction", "known_error": "This sort of defect wasn't checked systematically, but donors' levels deeper than 0.1 eV were 0.3 eV from measured ones on average, and anion vacancies' 0.5 eV."}, "notes": ["An electron that might trap itself beside it wasn't sought. Only the nearest neighbours are listed, so longer bonds may be left out.", "The remaining notes are on the crystal's structure and ground state.", "Without spin–orbit coupling, a narrow gap in r²SCAN+rVV10 of a compound of Sb, Te, Hg or Tl can be too wide as well as too narrow.", "With spin–orbit coupling a gap in r²SCAN+rVV10 is usually too narrow, so it needn't be nearer the real one than the gap without."], "caution": "Some of these results are doubtful; see the notes after them.", "structure": {"cell": {"a": 15.457, "b": 4.247, "c": 10.175, "beta": 95.4}, "sites": [["Sb", "4i", 0.0185, 0, 0.2855], ["Sb", "4i", 0.2352, 0, 0.6837], ["Te", "4i", 0.1698, 0, 0.1454], ["Te", "4i", 0.3638, 0, 0.5035], ["Te", "4i", 0.427, 0, 0.1381]], "relaxed_in": "r²SCAN+rVV10", "starting_structure": "a calculated one from the Materials Project"}, "values": {"host_band_gap_eV": 0.52, "stable_charges": [0], "transition_levels": []}, "ground_state": {"method": "r²SCAN+rVV10", "program": "our DFT code", "energy_above_hull_meV_per_atom": 35, "magnetic_order": "none"}, "notes_on_the_results": {"notes": ["Charges from +2 to −2 were calculated, in a supercell of 50 atoms whose images lie 10.2 Å apart. There, at one mean-value k-point, away from Γ, VASP relaxed 17 defect structures with PBEsol, and then, with r²SCAN+rVV10, the best at each charge that the defect held. A relaxation stops, often at its first step in the second functional, once it is predicted to gain under 4 meV more in the first or 8 meV in the second, and that gain is counted. One that runs out of steps may have up to 50 meV left. The size correction (after Kumagai and Oba) uses a static permittivity of 17 to 183 by axis, from our DFT code's perturbation theory with r²SCAN. That functional gives this crystal a direct gap of only 0.43 eV, so the permittivity is a rough one, from a coarse k-mesh that avoids the points of high symmetry. Of three sites it is on the one that is lowest at a charge of 0, by 0.14 and 0.34 eV in PBEsol. Its other charges were started only there, and on another site its levels may differ.", "VASP then ran HSE06 on three of the defect's structures and on the perfect cell, with the atoms held. Those are the states that were stable in r²SCAN or might become so, and the hybrid hasn't tested any other charge. The valence-band top is the perfect cell's highest level, moved by r²SCAN's step from its k-point to the true top, and the gap of 0.5 eV is HSE06's by our DFT code. These values leave out spin–orbit coupling, which narrows the ground state's gap by 0.11 eV.", "The defect is neutral at every Fermi level, with no level found in the gap. No positive state was found to be stable in the gap (though the crossing (+2/0) lies only 0.05 eV inside the valence band). No negative state was found to be stable in the gap (though the crossing (0/−2) lies only 0.07 eV inside the conduction band).", "Counting from the valence-band top, the study from r²SCAN+rVV10's energies, in the same gap, has (0/−2) unsettled at 0.50 eV.", "At a charge of 0, it has 3 Sb at 1.99 to 3.26 Å, where Te had 5 Sb at 2.83 to 3.42 Å (of which 2 Sb are now 4.01 to 4.34 Å away), and lies 1.0 Å off the site.", "At a charge of +2 and −2 at least one starting structure didn't settle, or rearranged the whole cell, and is left out.", "The remaining notes are on the crystal's structure and ground state.", "The crystal lies 35 meV per atom above another structure of this formula, a measured one (COD 9007590) in space group R-3m, whose strongest bonds, judged by their lengths, form layers."]}, "run_times": {"this_property": ["Our DFT code, r²SCAN single point, 2 runs (10 atoms): 9 s (36 k-points) and 16 s (120 k-points) on 4 vCPUs (AMD EPYC).", "Our DFT code, r²SCAN single point with band energies, 4 runs (10 atoms, 81 k-points): from 7 s (bands at 68 k-points) to 13 s (bands at 132 k-points) on 16 vCPUs (AMD EPYC), summing to 39 s.", "Our DFT code, r²SCAN single point with band energies, 3 runs (10 atoms): from 7 s (60 k-points, bands at 4 k-points) to 18 s (81 k-points, bands at 30 k-points) on 4 vCPUs (AMD EPYC), summing to 38 s.", "Our DFT code, HSE06 single point with band energies (10 atoms, 60 k-points, bands at 11 k-points): 5.7 min on 16 vCPUs (AMD EPYC).", "Our DFT code, r²SCAN DFPT permittivity and Born charges with their ground state (10 atoms, 30 k-points): 2.9 min on 16 vCPUs (AMD EPYC).", "Our DFT code, r²SCAN DFPT Γ-point phonons with their ground state (10 atoms, 30 k-points): 6.9 min on 16 vCPUs (AMD EPYC).", "pydefect, finite-size charge corrections, 18 runs: 2 to 4 s each on 4 vCPUs, summing to 41 s.", "Its runs, timed or not, include those on the perfect crystal, and the semilocal search for the defect's structures."]}}